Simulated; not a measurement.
{"formula": "Sc4Ir2Pd", "space_group": "R-3m", "property": "electric field gradients and quadrupole couplings", "method": {"name": "r²SCAN", "program": "dft", "known_error": "In our tests on 74 crystals, 83 quadrupole couplings of various elements lay typically 10% from the measured ones, and within 25% four times in five, though small ones can be far off."}, "notes": ["Spin–orbit coupling is left out, which can move the gradients at and beside Ir. In our tests it moved some heavy elements' by next to nothing, and Bi's in Bi₂Se₃ by over half."], "caution": "Some of these results are doubtful; see the notes after them.", "structure": {"cell": {"a": 4.545, "c": 22.129}, "sites": [["Sc", "6c", 0, 0, 0.1283], ["Sc", "6c", 0, 0, 0.3796], ["Ir", "6c", 0, 0, 0.2515], ["Pd", "3a", 0, 0, 0]], "relaxed_in": "r²SCAN", "starting_structure": "a calculated one from the Alexandria database"}, "values": {"sites": null}, "ground_state": {"method": "r²SCAN", "program": "dft", "energy_above_hull_meV_per_atom": 0, "magnetic_order": "none"}, "notes_on_the_results": {"notes": ["The gradients are for atoms at rest. Vzz is the tensor's principal value of largest size, in 10²¹ V/m², and η its asymmetry. C_Q is the size of eQVzz/h, for ¹⁹¹Ir, which has spin 3/2 and Q = +816 mb (Stone, IAEA, INDC(NDS)-0833, 2021). A site's number counts its element's sites in the structure's order. None is given as a value, since a gradient at Ir didn't settle.", "The gradient at Ir didn't settle, since its Vzz of about −0.33 changes by 0.12 on a coarser mesh of k-points.", "Vzz at other sites: Sc1 −2.42, Sc2 +2.16, Pd −1.09.", "At another element's site that isn't called unsure, a coarser mesh of k-points may change the gradient by up to a quarter, or by 0.04 × 10²¹ V/m² where it is small."]}, "run_times": {"this_property": ["r²SCAN single point with electric field gradients (7 atoms, 2,916 k-points, 800 eV cutoff): 38 s on 16 vCPUs (AMD EPYC).", "r²SCAN single point with electric field gradients (7 atoms, 1,372 k-points, 800 eV cutoff): 70 s on 4 vCPUs (AMD EPYC).", "Together these used 15 vCPU-minutes."]}}